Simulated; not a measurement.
{"formula": "BiRhTe", "space_group": "P2_1/c", "property": "relaxed structure and formation energy", "method": {"name": "r²SCAN", "program": "dft", "known_error": "On compounds other than oxides and halides in our tests, it missed measured formation enthalpies by 0.06 eV per atom and volumes by 1.6% on average. Its competing phases and elements may have used any of our builds. Put on one zero, their energies agreed within 0.13 meV per atom in nine of ten, but about one magnetic run in fifty ended in another state."}, "notes": ["A learned potential took the relaxation's first steps, and DFT finished it. No distortion of lower symmetry was looked for, except any that an order of spins or orbitals brings, so the crystal may be unstable against one.", "The values with spin–orbit coupling rest on a further run, with no atom moved. All the others leave it out. In our tests on four compounds of Pb, formation energies lay 0.12 eV per atom below measured enthalpies on average without the coupling, and 0.03 below with it.", "The hull is built from a list of measured and predicted phases of these elements, in the same method. Most of those were relaxed by a learned potential and then loosely by DFT, which in a few left the potential's cell as it was.", "In our tests the cohesive energies of 22 transition metals missed by 0.4 eV per atom on average, and a compound carries its elements' errors in proportion.", "Without spin–orbit coupling, which lowers free atoms of Tl, Pb, Bi and Po, the cohesive energy is too high.", "The states at the Fermi level are averaged over about 0.1 eV.", "The formation energy is relative to rhombohedral Bi, fcc Rh and trigonal Te."], "structure": {"cell": {"a": 6.836, "b": 6.565, "c": 6.847, "beta": 106.83}, "sites": [["Bi", "4e", 0.1386, 0.1389, 0.3622], ["Rh", "4e", 0.258, 0.5052, 0.2538], ["Te", "4e", 0.3557, 0.6327, 0.6416]], "relaxed_in": "r²SCAN", "before_relaxation": {"source": "a calculated one from the Alexandria database", "space_group": "P2_1/c", "cell": {"a": 6.879, "b": 6.61, "c": 6.893, "beta": 107.04}, "sites": [["Bi", "4e", 0.1391, 0.1395, 0.3621], ["Rh", "4e", 0.2589, 0.5059, 0.2544], ["Te", "4e", 0.356, 0.6332, 0.6412]]}}, "values": {"formation_energy_eV_per_atom": -0.414, "energy_above_hull_meV_per_atom": 6, "cohesive_energy_eV_per_atom": 3.74, "band_gap_eV": 0.0, "states_at_fermi_level_per_eV_per_atom": 0.23, "unenhanced_sommerfeld_coefficient_mJ_per_K2_per_mol_of_atoms": 0.54, "density_g_per_cm3": 9.93, "volume_Å3_per_atom": 24.51, "magnetic_order": "none", "formation_energy_with_spin_orbit_eV_per_atom": -0.378, "band_gap_with_spin_orbit_eV": 0.0, "states_at_fermi_level_with_spin_orbit_per_eV_per_atom": 0.24, "dimensions_of_bonding": 3, "is_polar": false, "nearest_neighbours_Å": {"Rh–Te": 2.64, "Bi–Rh": 2.71}, "neighbours": {"Bi": "3 Rh (1 at 2.71 and 2 at 2.74 Å) and 1 Te at 2.99 Å [2 more Te at 3.69 to 3.77 Å]", "Rh": "3 Te (1 at 2.64, 1 at 2.68 and 1 at 2.69 Å) and 3 Bi (1 at 2.71 and 2 at 2.74 Å)", "Te": "3 Rh (1 at 2.64, 1 at 2.68 and 1 at 2.69 Å) and 1 Bi at 2.99 Å [TeRh₃Bi tetrahedron, angles 96 to 124°]"}, "shortest_distances_of_other_pairs_Å": {"Bi–Bi": 3.54, "Rh–Rh": 3.98}, "lowest_mixture_of_other_formulas": [{"formula": "BiRh3Te5", "space_group": "P2/m", "share_of_atoms": 0.6, "formation_energy_eV_per_atom": -0.431, "structure_is_by_analogy": true}, {"formula": "RhBi2", "space_group": "P2_1/c", "share_of_atoms": 0.4, "formation_energy_eV_per_atom": -0.22, "structure_is_from": "the Materials Project"}], "energy_above_that_mixture_meV_per_atom": -67}, "measured": ["Measured on RhBiTe (pyrite type): density 10.61 g/cm³ (298 K, X-ray density)."], "notes_on_the_results": {"notes": ["Through its 3 Te, Rh shares an edge with 1 Rh, and corners with 4 Rh (Rh–Te–Rh 123 to 124°). That count leaves out Bi.", "The crystal lies 6 meV per atom above another structure of this formula, one from the Materials Project in space group P2_13. That structure has a formation energy of −0.419 eV per atom and 23.7 Å³ per atom, and is listed with 12 atoms in its primitive cell. On its own mesh of k-points, that structure's gap is 0.4 eV in r²SCAN (a full calculation, which looks between those k-points, may find it up to 1 eV narrower, or closed).", "No lower state came from starting with parallel spins.", "Its electrons could fill whole bands, but these overlap the next by at least 0.81 eV."]}, "run_times": {"relaxation_and_ground_state": ["The learned potential PET-MAD, first guess at the structure, which DFT may not use (12 atoms): 15 s on 4 vCPUs (AMD EPYC).", "r²SCAN single point, 2 runs (12 atoms): 28 s (120 k-points, light settings) and 31 s (36 k-points, spin-polarised) on 4 vCPUs (Intel Xeon).", "r²SCAN single point, 3 runs (12 atoms): from 14 s (120 k-points, spin-polarised, light settings) to 22 s (288 k-points) on 16 vCPUs (Intel Xeon), summing to 51 s.", "r²SCAN relaxation (12 atoms, 150 k-points, 5 steps): 16 s on 16 vCPUs (Intel Xeon).", "r²SCAN single point with band energies (12 atoms, 144 k-points, bands at 224 k-points): 30 s on 16 vCPUs (Intel Xeon).", "r²SCAN single point with density of states (12 atoms, 72 k-points, 576-point k-mesh for the density of states): 22 s on 16 vCPUs (Intel Xeon).", "r²SCAN+SOC single point with density of states (12 atoms, 72 k-points, 576-point k-mesh for the density of states): 75 s on 16 vCPUs (Intel Xeon).", "Together these used 57 vCPU-minutes."]}}